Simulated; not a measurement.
{"formula": "Tl2TeS3", "space_group": "Pnma", "property": "refractive index and optical absorption", "method": {"name": "r²SCAN+rVV10 by independent particles, moved to HSE06's gap, without excitons, local fields, phonons or spin–orbit coupling", "program": "dft", "known_error": "In our tests on 54 crystals with direct gaps over 1.2 eV, it missed the refractive index measured below the gap by 3% on average, while Abbe numbers were about a quarter too high, and absorption near the edge was often only half the measured."}, "notes": ["Local fields, which are strong in a molecule or a molecular ion, would lower the index most along its bonds, and can halve the birefringence. If p, d or f levels of Tl and Te form a band edge, spin–orbit coupling mixes them, which can shrink the spread between polarisations.", "The onsets share the error of HSE06's gap. In our tests on 150 semiconductors to which it gave 1 to 4 eV, HSE06 missed the measured gap by 0.3 eV on average, and was up to about 1 eV too narrow in ionic ones.", "Coordinates of k are in the reciprocal axes of the conventional cell.", "The remaining notes are on the crystal's structure and ground state.", "The gap in r²SCAN+rVV10 is typically 20 to 30% too narrow, by our tests.", "With spin–orbit coupling a gap in r²SCAN+rVV10 is usually too narrow, so it needn't be nearer the real one than the gap without."], "caution": "Some of these results are doubtful; see the notes after them.", "structure": {"cell": {"a": 8.087, "b": 13.494, "c": 5.981}, "sites": [["Tl", "8d", 0.1772, 0.079, 0.1879], ["Te", "4c", 0.3887, 0.25, 0.7431], ["S", "4c", 0.4242, 0.25, 0.3477], ["S", "8d", 0.0567, 0.1096, 0.6685]], "relaxed_in": "r²SCAN+rVV10", "starting_structure": "a measured one from the Crystallography Open Database"}, "values": {"refractive_index_at_long_wavelengths": 3.04, "electronic_permittivity": 9.25, "refractive_index_at_589_nm": 3.73, "refractive_index_at_589_nm_by_polarisation": {"along a": 3.53, "along b": 4.0, "along c": 3.64}, "birefringence_at_long_wavelengths": 0.292, "birefringence_at_589_nm": 0.468, "abbe_number": null, "onset_of_direct_absorption_at_1_per_μm_eV": 1.96, "onset_above_band_gap_eV": 0.26, "onset_of_direct_absorption_at_10_per_μm_eV": 2.34, "direct_absorption_at_589_nm_per_μm": 2.8, "efficiency_of_an_ideal_solar_cell_0.5_μm_thick_by_direct_absorption_percent": 19.9}, "ground_state": {"method": "r²SCAN+rVV10", "program": "dft", "energy_above_hull_meV_per_atom": 0, "magnetic_order": "none"}, "notes_on_the_results": {"notes": ["Every transition is moved up by 0.31 eV, which makes the least direct gap 1.90 eV, as in HSE06. The band gap in HSE06 is 1.71 eV, and without phonons nothing is absorbed between the two.", "The transition across r²SCAN+rVV10's least direct gap, at a point near k = (0, 0, 0.19), is allowed: its Kane energy 2|p|²/m is 1.02 eV, as a mean over polarisations (3.1 along a, 0.00 along b and 0.00 along c).", "Some polarisation reaches 1 per μm at 1.91 eV, and at 2.13 eV all of them do, a spread of 0.22 eV. By axis, it is first reached at 1.91 eV along a, 2.07 eV along b and 2.13 eV along c.", "Up to 9 eV, the mean ε₂, smoothed, has peaks of 17 at 3.5 eV and 10 at 6.0 eV.", "Light of 589 nm lies above the direct gap, so the index there is the real part of a complex one, which we haven't tested and which can change fast with the wavelength. The mean index rises by 0.4290 from 656 to 486 nm, for an Abbe number of 6.4, which doesn't count, since the crystal absorbs at or near those wavelengths.", "Sunlight (AM1.5G) offers 22.3 mA/cm² above the band gap of 1.71 eV, of which a film 500 nm thick on a mirror, with no reflection at its front, absorbs 15.5 by direct transitions. With only the radiative loss of a perfect absorber with that gap, a film's efficiency would be 19.9%.", "Spin–orbit coupling, which is left out, narrows the least direct gap by 0.20 eV, and may move the onsets by as much. The absorption at 589 nm could then be much stronger."]}, "run_times": {"this_property": ["HSE06 single point with band energies (24 atoms, 16 k-points, bands at 5 k-points): 41 s on 32 vCPUs (AMD EPYC).", "r²SCAN+rVV10 single point with independent-particle optics, 2 runs (24 atoms, 36 k-points): 23 s (1 k-point for the optics, 43 empty bands) and 7.3 min (117 empty bands) on 16 vCPUs (AMD EPYC).", "Together these used 2.4 vCPU-hours."]}}